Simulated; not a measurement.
{"formula": "AsP2", "space_group": "C2/m", "property": "plasma frequency and Fermi velocity", "method": {"name": "r²SCAN+rVV10", "program": "The DFT code and BoltzTraP2 26.3.1", "known_error": "In our tests on 28 metals, its plasma frequencies missed the measured ones by 13% in the median and were mostly too high, most of all in the magnets Fe and FeSn, at 1.7 and 2.6 times the measured."}, "notes": ["BoltzTraP2 interpolated the bands from 1101 irreducible k-points. The sums over the Fermi surface are at 300 K, without spin–orbit coupling. The plasma frequency is Drude's, unscreened. All electrons are taken to have one mean free path λ, which isn't calculated. Correlations that make electrons heavier are left out."], "caution": "Some of these results are doubtful; see the notes after them.", "structure": {"cell": {"a": 13.883, "b": 3.142, "c": 8.013, "beta": 127.44}, "sites": [["As", "4i", 0.111, 0, 0.1006], ["P", "4i", 0.1162, 0, 0.8132], ["P", "4i", 0.4809, 0, 0.618]], "relaxed_in": "r²SCAN+rVV10", "starting_structure": "a calculated one from the Alexandria database"}, "values": {"plasma_frequency_eV": 3.41, "rms_fermi_velocity_1e5_m_per_s": 9.77, "resistivity_times_mean_free_path_1e-16_ohm_m2": 41.8, "lowest_plasma_frequency_eV": 0.46, "highest_plasma_frequency_eV": 5.81, "resistivity_times_mean_free_path_along_best_axis_1e-16_ohm_m2": 14.5, "resistivity_times_mean_free_path_along_worst_axis_1e-16_ohm_m2": null}, "ground_state": {"method": "r²SCAN+rVV10", "program": "dft", "energy_above_hull_meV_per_atom": 123, "magnetic_order": "none"}, "notes_on_the_results": {"notes": ["The plasma frequency is 5.81 eV along b, 1.01 at 10° from a and 0.46 at 10° from the normal to the ab plane, with a root mean square of 3.41. On their own k-mesh, these sums have 0.11 states per eV and atom at the Fermi level.", "The resistivity times λ is 14.5 × 10⁻¹⁶ Ω m² along b, 400 at 10° from a and 2000 at 10° from the normal to the ab plane, with a harmonic mean of 41.8. A product of over 999 isn't given as a value, since it is only rough, and the k-mesh's noise can make it far too low.", "Its free electrons move almost only along one direction. Such a metal often opens a gap by a Peierls distortion, which needs a larger cell or less symmetry than the relaxation allows."]}, "run_times": {"this_property": ["r²SCAN+rVV10 single point with band energies, 5 runs (6 atoms, 320 k-points): from 7 s (bands at 414 k-points) to 12 s (bands at 1,101 k-points) on 16 vCPUs (AMD EPYC), summing to 46 s.", "BoltzTraP2, band interpolation and Boltzmann transport, 3 runs (6 atoms, 3 bands): from 5 s (157 irreducible k-points) to 7 s (1,101 irreducible k-points) on 4 vCPUs (AMD EPYC), summing to 17 s.", "Together these used 13 vCPU-minutes."]}}